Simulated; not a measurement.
{"material": "amorphous SiO₂/largely crystalline HfO₂ with an oxide layer of 75% W and 25% Pb", "family": "dipole layers between amorphous silica and largely crystalline hafnia", "design": {"dopant": "Pb", "codopant": "W", "share": 75}, "added_cations_1e14_per_cm2": {"Pb": 1.81, "W": 5.44}, "method": "Learned potentials made this structure. NEP89 quenched the two films, and PET-MAD relaxed them, and then, with every mass set to 25 u, melted the middle of the stack at 5000 K, held it at 3200 K for 4.5 ps, cooled it to 1400 K in 9 ps and then to 100 K, and relaxed it. r²SCAN at 500 eV (PAW, Γ point, dipole correction) then relaxed it for up to 12 steps, towards 0.12 eV/Å. Atoms tagged 0 stayed where the potentials put them, and those tagged 2 moved as one body. The undoped stacks' and crystalline oxides' values were calculated beforehand in the DFT code, with the same PAW files. A threshold shift is the vacuum step of a blank, which is the same stack with a layer of HfO₂, less this stack's.", "check_against_measurements": "This method missed its check: for six elements, differences between mean shifts were 0.32 V off, where 0.25 was allowed and predicting no change gives 0.44. That supports a large change's direction, and not its size. The other quantities are unchecked. No measured shift was compared for Pb. No measured shift was compared for W.", "limits": "There is no silicon channel, gate metal or fixed charge, and the layer was put at the interface by hand. The potentials have no explicit long-range electrostatics. PET-MAD's energies favour large dipoles more than r²SCAN's do, so it probably exaggerates differences between layers. The slab's free faces can set its gap. The melt's height is fixed by an assumed volume for each oxide, which the added thickness mostly repeats.", "note": "This is one small glass. Its step scatters from glass to glass by 0.6 to 1.2 V, depending on the layer, so only the mean of many is a prediction. A state's shares are as the DFT code divides it among the atoms, and another division would give other shares.", "zero_of_the_shifts": "The blank only adds HfO₂ to HfO₂, which should shift nothing, yet its vacuum step lies 0.26 ± 0.05 V from that of the stack with no layer, for an unknown cause. So the zero of these shifts is unsure by about that much, and those from the blank were mostly more negative than the measured ones.", "threshold_shift_of_all_cells_V": {"mean": -0.523, "standard_error": 0.065, "cells": 128, "mean_from_the_stack_with_no_layer": -0.258}, "r2SCAN": {"vacuum_step_hafnia_less_silica_eV": -1.019, "slab_gap_eV": 2.799, "highest_filled_state_shares": {"Si": 0.0, "O": 0.93, "Hf": 0.07, "W": 0.0, "Pb": 0.0}, "lowest_empty_state_shares": {"Si": 0.0, "O": 0.38, "Hf": 0.07, "W": 0.55, "Pb": 0.0}, "threshold_shift_V": -1.003, "largest_force_left_eV_per_angstrom": 1.718, "dopants": {"Pb": {"effective_coordination_number": 3.63, "oxygen_bond_angstrom": 2.391, "share_of_its_oxygens_on_Si": 0.33, "share_of_its_oxygens_on_Hf": 0.17}, "W": {"effective_coordination_number": 4.41, "oxygen_bond_angstrom": 1.834, "share_of_its_oxygens_on_Si": 0.04, "share_of_its_oxygens_on_Hf": 0.54}}, "Si_O_Si_bridges": 47, "oxygens_on_one_Si": 2, "O_O_bonds": 0}, "structure_from_the_learned_potentials": {"cell_angstrom": [10.5, 10.5, 31.0], "elements": "Si O Si O Si O Si Si O O O Si O Si O O O Si O O O O Si O Si O O O O Si O O O O O O Si Si Si Si Si O O O O O Si O O O O O O O O O Si O O O Si Si O O O Si O Si O O Si Si O O Hf Hf O O Hf O Hf O O O O Hf Hf O Hf O Hf O O Hf O O O O O Hf O Hf O O O O Hf O O O O Hf O O Hf O O Hf Hf O O Hf O Hf Hf O Hf O O O Hf O O O Hf O O O O O O Hf Hf O W O O O Pb O W O W O Pb O O W O O O O O O W O O O O O O W", "tags": "0101000011111101111111011001100100101110100001111000001000010100110100101212211221211221122211122111212111112212111122111222121212212212221212221111111111111111111111111111", "positions_angstrom": [[3.743, 9.258, 7.523], [4.705, 4.369, 10.892], [0.996, 9.025, 6.681], [3.74, 1.973, 11.2], [5.669, 6.847, 7.689], [3.729, 0.395, 7.736], [1.188, 6.043, 6.362], [9.689, 3.949, 6.13], [8.403, 9.03, 12.963], [1.987, 8.282, 12.615], [8.484, 3.846, 13.086], [8.73, 1.192, 9.604], [1.234, 7.42, 10.27], [1.468, 4.227, 11.028], [6.398, 7.084, 9.114], [8.108, 6.478, 13.728], [3.443, 2.696, 13.843], [7.584, 4.964, 13.91], [0.118, 4.594, 10.234], [8.845, 10.39, 10.605], [6.138, 4.928, 13.063], [1.491, 2.962, 12.059], [3.985, 4.706, 6.483], [8.436, 1.167, 12.896], [2.795, 2.039, 12.526], [5.349, 4.508, 5.558], [6.988, 3.467, 7.391], [8.91, 2.437, 10.664], [2.521, 0.481, 12.913], [10.188, 5.199, 8.796], [9.614, 4.097, 7.758], [0.109, 10.212, 12.622], [8.946, 6.193, 9.081], [3.477, 3.138, 6.722], [1.831, 5.565, 11.955], [4.702, 2.614, 8.803], [6.148, 4.266, 11.57], [8.64, 7.477, 12.594], [3.946, 3.158, 10.119], [4.295, 1.884, 7.419], [8.162, 2.557, 12.129], [2.595, 9.152, 6.374], [4.532, 5.652, 7.734], [8.241, 4.316, 5.425], [0.747, 9.041, 8.292], [2.509, 3.856, 9.829], [1.19, 7.067, 11.846], [7.864, 7.363, 11.192], [10.193, 7.082, 12.396], [8.18, 1.117, 6.387], [0.695, 7.567, 6.015], [9.844, 1.242, 8.396], [0.072, 10.287, 6.193], [0.232, 5.026, 5.544], [1.738, 9.962, 10.608], [2.716, 5.594, 5.958], [6.854, 4.629, 6.24], [5.634, 1.477, 6.607], [7.288, 1.22, 8.798], [6.583, 2.717, 11.748], [9.772, 1.103, 6.745], [9.05, 10.323, 12.246], [5.046, 8.304, 7.186], [3.22, 8.6, 8.916], [7.192, 4.964, 10.561], [7.605, 6.399, 9.946], [6.85, 6.189, 6.75], [1.732, 8.764, 9.526], [0.929, 5.877, 7.973], [10.278, 2.436, 5.947], [1.613, 9.845, 12.227], [7.044, 1.832, 7.302], [8.76, 8.242, 18.725], [2.982, 3.04, 23.562], [3.0, 7.393, 18.423], [1.734, 6.532, 25.148], [5.837, 4.786, 25.572], [9.57, 6.376, 20.087], [2.97, 9.968, 21.306], [0.587, 4.782, 25.575], [1.734, 3.034, 25.148], [4.207, 1.353, 21.908], [8.232, 3.033, 23.563], [6.894, 4.62, 21.164], [0.051, 4.55, 17.996], [9.646, 8.282, 24.044], [6.984, 3.034, 25.149], [9.485, 10.266, 16.489], [2.887, 3.044, 21.387], [0.589, 8.282, 25.569], [4.396, 8.286, 24.044], [5.511, 10.036, 23.759], [4.193, 4.789, 21.845], [5.264, 5.065, 19.934], [1.691, 1.105, 21.342], [0.589, 1.284, 25.571], [8.231, 6.537, 23.562], [6.994, 1.41, 21.248], [9.451, 1.349, 21.899], [5.366, 1.335, 20.028], [3.03, 4.788, 25.521], [8.126, 6.348, 21.431], [0.26, 6.53, 23.759], [2.285, 8.795, 19.697], [6.854, 9.65, 19.971], [3.962, 8.304, 22.003], [8.314, 10.172, 21.374], [8.798, 8.254, 21.813], [0.262, 3.034, 23.758], [2.98, 10.033, 23.561], [1.756, 10.171, 15.671], [9.646, 4.782, 24.045], [1.647, 4.788, 21.634], [3.996, 6.607, 20.04], [0.218, 1.473, 19.973], [10.025, 9.989, 20.274], [8.281, 1.288, 25.52], [1.733, 10.032, 25.146], [0.231, 8.094, 19.93], [5.239, 9.304, 15.194], [1.143, 7.981, 21.72], [9.647, 1.285, 24.045], [5.838, 1.284, 25.574], [6.982, 6.535, 25.147], [8.157, 3.057, 21.513], [3.031, 8.284, 25.519], [2.659, 6.632, 21.54], [3.03, 1.286, 25.514], [6.709, 6.869, 19.93], [8.278, 4.785, 25.517], [4.396, 4.786, 24.045], [9.38, 4.775, 21.973], [8.282, 8.285, 25.521], [8.23, 10.036, 23.563], [0.32, 4.719, 20.068], [5.51, 3.035, 23.76], [2.981, 6.535, 23.562], [5.839, 8.287, 25.571], [7.809, 1.848, 15.97], [0.258, 10.033, 23.759], [1.558, 2.545, 16.255], [4.398, 1.284, 24.043], [6.984, 10.035, 25.15], [5.51, 6.536, 23.757], [7.024, 8.276, 18.661], [7.037, 9.623, 17.228], [1.565, 3.06, 19.791], [6.709, 7.065, 17.157], [3.533, 1.474, 15.816], [3.252, 7.838, 16.405], [7.744, 0.856, 17.36], [1.544, 6.351, 19.495], [0.645, 9.969, 16.998], [9.484, 3.145, 20.056], [3.515, 5.091, 14.271], [8.956, 1.212, 18.618], [1.102, 0.632, 18.279], [5.912, 4.971, 16.784], [6.251, 1.507, 18.211], [10.332, 4.536, 15.098], [2.282, 5.307, 16.264], [5.219, 6.364, 15.349], [4.068, 0.001, 19.752], [0.834, 8.313, 17.754], [5.047, 7.989, 16.277], [4.425, 3.149, 19.891], [4.548, 5.732, 17.891], [6.609, 4.358, 18.315], [7.308, 4.734, 15.486], [4.911, 8.453, 18.162], [4.86, 3.732, 16.105], [0.874, 4.203, 16.43]]}, "structure_after_r2SCAN": {"cell_angstrom": [10.5, 10.5, 31.0], "elements": "Si O Si O Si O Si Si O O O Si O Si O O O Si O O O O Si O Si O O O O Si O O O O O O Si Si Si Si Si O O O O O Si O O O O O O O O O Si O O O Si Si O O O Si O Si O O Si Si O O Hf Hf O O Hf O Hf O O O O Hf Hf O Hf O Hf O O Hf O O O O O Hf O Hf O O O O Hf O O O O Hf O O Hf O O Hf Hf O O Hf O Hf Hf O Hf O O O Hf O O O Hf O O O O O O Hf Hf O W O O O Pb O W O W O Pb O O W O O O O O O W O O O O O O W", "tags": "0101000011111101111111011001100100101110100001111000001000010100110100101212211221211221122211122111212111112212111122111222121212212212221212221111111111111111111111111111", "positions_angstrom": [[3.743, 9.258, 7.523], [4.699, 4.326, 10.916], [0.996, 9.025, 6.681], [3.702, 1.917, 11.11], [5.669, 6.847, 7.689], [3.729, 0.395, 7.736], [1.188, 6.043, 6.362], [9.689, 3.949, 6.13], [8.431, 9.008, 12.969], [2.002, 8.283, 12.613], [8.548, 3.846, 13.012], [8.73, 1.17, 9.6], [1.224, 7.424, 10.276], [1.481, 4.244, 11.021], [6.398, 7.084, 9.114], [8.116, 6.455, 13.743], [3.537, 2.718, 13.711], [7.63, 4.92, 13.858], [0.122, 4.607, 10.238], [8.838, 10.368, 10.599], [6.16, 4.891, 13.049], [1.498, 2.955, 12.023], [3.985, 4.706, 6.483], [8.459, 1.162, 12.891], [2.811, 2.038, 12.464], [5.349, 4.508, 5.558], [6.988, 3.467, 7.391], [8.947, 2.419, 10.641], [2.52, 0.498, 12.902], [10.188, 5.199, 8.796], [9.614, 4.097, 7.758], [0.115, 10.208, 12.608], [8.946, 6.193, 9.081], [3.477, 3.138, 6.722], [1.86, 5.565, 11.952], [4.702, 2.614, 8.803], [6.157, 4.225, 11.555], [8.658, 7.453, 12.601], [3.927, 3.152, 10.103], [4.295, 1.884, 7.419], [8.198, 2.536, 12.097], [2.595, 9.152, 6.374], [4.532, 5.652, 7.734], [8.241, 4.316, 5.425], [0.747, 9.041, 8.292], [2.512, 3.887, 9.807], [1.21, 7.063, 11.853], [7.876, 7.334, 11.2], [10.214, 7.051, 12.418], [8.18, 1.117, 6.387], [0.695, 7.567, 6.015], [9.844, 1.242, 8.396], [0.072, 10.287, 6.193], [0.232, 5.026, 5.544], [1.742, 9.964, 10.607], [2.716, 5.594, 5.958], [6.854, 4.629, 6.24], [5.634, 1.477, 6.607], [7.288, 1.22, 8.798], [6.615, 2.684, 11.729], [9.772, 1.103, 6.745], [9.056, 10.31, 12.241], [5.046, 8.304, 7.186], [3.22, 8.6, 8.916], [7.182, 4.936, 10.529], [7.599, 6.386, 9.945], [6.85, 6.189, 6.75], [1.732, 8.762, 9.531], [0.929, 5.877, 7.973], [10.278, 2.436, 5.947], [1.623, 9.842, 12.23], [7.044, 1.832, 7.302], [8.803, 7.89, 18.692], [3.033, 2.608, 23.508], [3.14, 6.902, 18.248], [1.784, 6.1, 25.095], [5.887, 4.354, 25.518], [9.692, 5.997, 20.069], [2.917, 9.4, 21.223], [0.638, 4.35, 25.521], [1.785, 2.602, 25.094], [4.278, 0.963, 21.878], [8.282, 2.601, 23.509], [7.004, 4.172, 21.067], [-0.019, 4.241, 17.952], [9.696, 7.85, 23.99], [7.034, 2.602, 25.095], [9.425, 9.854, 16.396], [2.96, 2.578, 21.335], [0.64, 7.85, 25.515], [4.447, 7.854, 23.99], [5.561, 9.604, 23.705], [4.294, 4.319, 21.788], [5.318, 4.56, 19.907], [1.771, 0.669, 21.235], [0.639, 0.852, 25.518], [8.281, 6.105, 23.508], [7.089, 0.973, 21.18], [9.547, 0.928, 21.842], [5.404, 0.838, 20.036], [3.08, 4.356, 25.467], [8.252, 5.907, 21.409], [0.31, 6.098, 23.705], [2.402, 8.334, 19.45], [6.92, 9.229, 19.987], [4.057, 7.846, 21.944], [8.446, 9.743, 21.328], [8.883, 7.829, 21.798], [0.312, 2.602, 23.704], [3.031, 9.601, 23.507], [1.66, 9.943, 15.486], [9.697, 4.35, 23.992], [1.735, 4.375, 21.589], [4.075, 6.13, 19.988], [0.296, 1.039, 19.883], [10.141, 9.554, 20.224], [8.331, 0.856, 25.466], [1.783, 9.6, 25.092], [0.346, 7.691, 19.725], [5.424, 9.159, 15.013], [1.364, 7.742, 21.547], [9.697, 0.853, 23.991], [5.889, 0.852, 25.52], [7.033, 6.103, 25.094], [8.252, 2.609, 21.442], [3.081, 7.852, 25.465], [2.736, 6.207, 21.464], [3.081, 0.854, 25.46], [6.794, 6.429, 19.982], [8.328, 4.353, 25.463], [4.447, 4.354, 23.991], [9.476, 4.326, 21.915], [8.332, 7.853, 25.467], [8.281, 9.604, 23.509], [0.397, 4.301, 20.034], [5.56, 2.603, 23.706], [3.032, 6.103, 23.508], [5.89, 7.855, 25.517], [7.828, 1.497, 16.008], [0.308, 9.601, 23.705], [1.836, 2.699, 16.081], [4.449, 0.852, 23.989], [7.035, 9.603, 25.096], [5.56, 6.104, 23.703], [7.034, 7.805, 18.768], [6.95, 9.064, 17.095], [1.645, 2.656, 19.73], [6.899, 6.573, 17.199], [3.709, 1.534, 15.647], [3.576, 7.951, 16.454], [7.741, 0.356, 17.287], [1.633, 5.916, 19.414], [0.633, 9.603, 16.833], [9.573, 2.711, 19.965], [3.617, 5.115, 14.431], [8.878, 0.692, 18.624], [1.053, 0.31, 18.101], [6.1, 4.769, 16.774], [6.209, 0.921, 18.13], [10.597, 4.7, 15.021], [2.362, 5.532, 16.656], [5.4, 6.33, 15.338], [4.119, -0.503, 19.777], [0.85, 7.937, 17.57], [5.375, 7.955, 16.23], [4.504, 2.679, 19.818], [4.663, 5.363, 17.853], [6.688, 3.915, 18.217], [7.435, 4.537, 15.414], [5.128, 7.948, 18.29], [4.915, 3.714, 15.855], [1.009, 4.267, 16.447]]}, "run_times": ["melt and quench of 2 cells with the learned potential PET-MAD, 64 runs (172 atoms): 2,232 to 5,396 s each on 4 vCPUs (AMD EPYC, Intel Xeon).", "r²SCAN relaxation, 128 runs (172 atoms): 120 to 1,000 s each on 16 vCPUs (AMD EPYC, Intel Xeon).", "HSE06 single point, 4 runs (172 atoms): 479 to 562 s each on 16 vCPUs (AMD EPYC)."]}